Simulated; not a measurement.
{"layers_of": "CH3", "formula": "CH3", "series": "Only the coverage changes.", "face": "IrAl(110)", "about": "Part of a network of reactions for the thermal atomic layer deposition of IrAl on itself. The slab was cut from the crystal at rev-vdW-DF2's lattice (a = 3.006 Å), and is 6.5 Å thick, with its lowest 50% of atoms held and Al and Ir outermost. In rev-vdW-DF2 it had the lowest surface energy, by only 1 to 3%, of 8 endings of 5 low-index faces that aren't polar, each in its smallest cell, at chemical potentials midway between those of the film's equilibria with its two neighbouring solids. In rev-vdW-DF2's tests of this slab with Cl, CO and an adatom, a finer k-mesh than the energies' moved an energy of adsorption by up to 0.04 eV (2.2%), a wider cell (where the site was the same) by 0.02 eV (1.0%), and more held layers by 0.08 eV (4.1%), where the percentages are of those energies' mean size.", "method": "Plane-wave PAW DFT in our DFT code. rev-vdW-DF2 made the structures and vibrations, from starts that learned potentials proposed, and r²SCAN+rVV10, optB88-vdW and RPBE are single points on those structures. optB88-vdW is close kin to rev-vdW-DF2, so their agreement shows little. RPBE has no dispersion, so it binds large fragments too weakly, to the slab and to each other. A star marks what is adsorbed. Energies are electronic, with no zero-point energy unless they say so. PET-MAD ran with D3 dispersion. The slab is Al32Ir32, with its lowest 32 atoms held, in a cell of 1.02 nm² by 22.5 Å, with a dipole correction. Its k-mesh is 2×2 shifted for structures and 3×3 for energies, which are extrapolated from a Gaussian smearing of 0.2 eV. Each energy had a search for lower electronic states. rev-vdW-DF2's also tested for a magnet, and the other methods have spin only where it found one. Each layer is the lowest that was found with every copy whole and touching the slab, and with no atom of the slab over about 1.8 Å from its site. It has to repeat with the cell, so an order that doesn't fit is missed. Copies may not come within bonding distance, of about 1.25 single bonds, except by metal, Si or B atoms, or as bare P. Nothing here tests a layer against breaking up, or against a compound of the film.", "known_errors": ["Against 9 binding energies of H, O and small molecules on Ru, Rh and Ir, derived from measurements, the mean absolute error was 0.33 eV (29% of the mean size) in rev-vdW-DF2, 0.49 (43%) in r²SCAN+rVV10, 0.33 (29%) in optB88-vdW and 0.29 (25%) in RPBE. In rev-vdW-DF2, all of them were too strong. RPBE's error is mostly that of NH₃ and two alkanes, which it binds too weakly or not at all. In rev-vdW-DF2, 7 differences between them of over 0.2 eV (0.61 on average) were 25% off, and 100% had the right sign. So rev-vdW-DF2 missed our pass mark (0.2 eV and 25%, with differences under 50% off and 85% right in sign). Trends between faces are barely tested. No measured case had a halogen, a precursor or a large ligand, or was on Mo or a compound.", "Against the 7 densest layers seen in vacuum on Ru and Rh, the mean absolute error was 0.10 of a layer (17% of the mean size) in rev-vdW-DF2, 0.14 (23%) in r²SCAN+rVV10, 0.10 (17%) in optB88-vdW and 0.08 (14%) in RPBE. Ours end where one more molecule binds by under 30 kT, partly at assumed temperatures, and Cl's and Br's were 56% and 31% too dense in rev-vdW-DF2, though slow sticking may limit the measured ones. Against 2 measured falls of binding with coverage on Ru, the mean absolute error was 0.18 eV (41% of the mean size) in rev-vdW-DF2, 0.15 (34%) in r²SCAN+rVV10, 0.18 (40%) in optB88-vdW and 0.07 (16%) in RPBE. So rev-vdW-DF2 met our pass mark (20% in the layers, and 0.2 eV and 50% in the falls). No measured case was of a large ligand, or on Mo or a compound.", "For 42 random fragments and faces, a search twice as long from another seed differed by 0.010 eV a copy on average over 216 counts (4% of their mean change with coverage), and 0.24 at worst, where no atom of the slab had moved by over 0.8 Å. Where one had, it was 0.037 eV a copy on average over 69 counts (11% of their mean change with coverage), and 0.23 at worst.", "In 54 random cases with no spin in the narrower cells, VASP's r²SCAN+rVV10 gave the changes in a copy's mean energy with coverage within 0.011 eV of this program's on average (2.4% of their mean size), and 0.05 eV at worst."], "search": "At each count the learned potential PET-MAD began 64 to 96 relaxations, of ordered and random arrangements and of changes to the lowest. Another learned potential also ranked the lowest, with short anneals. DFT relaxed up to 4 of each count, and a lower one may exist.", "reaction": "CH3(g) → CH3*", "how_to_read": "A further copy's energy is the mean for those added since the row before. Structures have z from the clean slab's highest atom, and leave out H. Distances between copies leave out H. Only the last listed copy vibrates, with everything else still, and it needn't be a typical one.", "clean_face_in_rev-vdW-DF2": {"sides_Å": [[10.41, 0.0], [-3.47, 9.82]], "repeats_of_its_smallest_cell": 8, "work_function_eV": 5.22, "highest_atoms_Å": "Al 6.94 6.14 -2.25; Al 1.74 6.14 -2.25; Al 5.21 3.68 -2.25; Al 8.68 1.23 -2.25; Al 0.00 3.68 -2.25; Al 3.47 1.23 -2.25; Al 3.47 8.59 -2.25; Al -1.74 8.59 -2.25; Ir 4.34 6.14 -2.33; Ir -0.87 6.14 -2.33; Ir 2.60 3.68 -2.33; Ir 6.08 1.23 -2.33; Ir 7.81 3.68 -2.33; Ir 0.87 1.23 -2.33; Ir 0.87 8.59 -2.33; Ir 6.08 8.59 -2.33; Al 5.21 7.36 0.00; Al 0.00 7.36 0.00; Al 3.47 4.91 0.00; Al 6.94 2.45 0.00; Al -1.73 4.91 0.00; Al 1.74 2.45 0.00; Al 5.21 0.00 0.00; Al 0.00 0.00 0.00; Ir 6.08 4.91 -0.25; Ir 0.87 4.91 -0.25; Ir 4.34 2.45 -0.24; Ir 7.81 0.00 -0.24; Ir -0.87 2.45 -0.24; Ir 2.60 0.00 -0.24; Ir 2.60 7.36 -0.25; Ir -2.60 7.36 -0.25"}, "layers": [{"copies": 1, "per_nm²": 1.0, "each_further_copy_eV": {"rev-vdW-DF2": -2.04, "r²SCAN+rVV10": -1.93, "optB88-vdW": -1.99, "RPBE": -1.58, "range": "0.46 eV, 24% of their mean size (0.11 eV without RPBE)", "signs": "agree"}, "in_rev-vdW-DF2": {"copies_by_their_bonds": {"C to 1 Ir": 1}, "bonds_to_the_slab_Å": {"C–Ir": "2.18"}, "mean_bader_charge_e": -0.19, "work_function_eV": 5.11, "largest_move_of_a_slab_atom_Å": 0.14, "the_last_copy's_wavenumbers_cm-1": "59 65 127 445 760 763 1193 1404 1420 2942 3011 3037", "structure_Å": "C 2.70 7.30 2.07"}}, {"copies": 4, "per_nm²": 3.9, "each_further_copy_eV": {"rev-vdW-DF2": -2.09, "r²SCAN+rVV10": -1.98, "optB88-vdW": -2.05, "RPBE": -1.56, "range": "0.53 eV, 28% of their mean size (0.11 eV without RPBE)", "signs": "agree"}, "mean_of_all_copies_eV": {"rev-vdW-DF2": -2.08, "r²SCAN+rVV10": -1.96, "optB88-vdW": -2.03, "RPBE": -1.57}, "in_rev-vdW-DF2": {"copies_by_their_bonds": {"C to 1 Ir": 4}, "bonds_to_the_slab_Å": {"C–Ir": "2.17"}, "to_the_nearest_other_copy_Å": "3.35", "mean_bader_charge_e": -0.19, "work_function_eV": 4.92, "largest_move_of_a_slab_atom_Å": 0.15, "the_last_copy's_wavenumbers_cm-1": "82 155 174 452 740 773 1188 1399 1420 2939 3010 3026", "structure_Å": "C 2.61 7.15 2.06; C 4.33 10.03 2.06; C 4.34 2.25 2.06; C 6.07 5.12 2.06"}}, {"copies": 6, "per_nm²": 5.9, "each_further_copy_eV": {"rev-vdW-DF2": -2.07, "r²SCAN+rVV10": -1.99, "optB88-vdW": -2.02, "RPBE": -1.48, "range": "0.59 eV, 31% of their mean size (0.08 eV without RPBE)", "signs": "agree"}, "mean_of_all_copies_eV": {"rev-vdW-DF2": -2.07, "r²SCAN+rVV10": -1.97, "optB88-vdW": -2.03, "RPBE": -1.54}, "in_rev-vdW-DF2": {"copies_by_their_bonds": {"C to 1 Ir": 6}, "bonds_to_the_slab_Å": {"C–Ir": "2.17 to 2.18"}, "to_the_nearest_other_copy_Å": "3.32", "mean_bader_charge_e": -0.21, "work_function_eV": 4.75, "largest_move_of_a_slab_atom_Å": 0.15, "the_last_copy's_wavenumbers_cm-1": "91 180 192 447 741 766 1185 1401 1424 2941 3006 3028", "structure_Å": "C -0.95 9.52 2.05; C 2.36 7.51 2.04; C 5.82 5.38 2.00; C 1.14 4.42 2.00; C 4.60 2.30 2.04; C -2.52 0.29 2.05"}}, {"copies": 7, "per_nm²": 6.8, "each_further_copy_eV": {"rev-vdW-DF2": -2.04, "r²SCAN+rVV10": -1.97, "optB88-vdW": -1.97, "RPBE": -1.33, "range": "0.71 eV, 39% of their mean size (0.07 eV without RPBE)", "signs": "agree"}, "mean_of_all_copies_eV": {"rev-vdW-DF2": -2.07, "r²SCAN+rVV10": -1.97, "optB88-vdW": -2.02, "RPBE": -1.51}, "in_rev-vdW-DF2": {"copies_by_their_bonds": {"C to 1 Ir": 7}, "bonds_to_the_slab_Å": {"C–Ir": "2.16 to 2.18"}, "to_the_nearest_other_copy_Å": "3.21 to 3.32", "mean_bader_charge_e": -0.21, "work_function_eV": 4.67, "largest_move_of_a_slab_atom_Å": 0.16, "the_last_copy's_wavenumbers_cm-1": "139 210 262 447 714 788 1211 1391 1410 2931 2996 3008", "structure_Å": "C 7.74 7.04 2.05; C 4.61 2.63 2.05; C 7.39 0.30 1.97; C 0.45 5.21 1.97; C 3.12 7.00 1.94; C -0.99 9.90 2.07; C -0.37 2.10 1.96"}}, {"copies": 8, "per_nm²": 7.8, "each_further_copy_eV": {"rev-vdW-DF2": -1.95, "r²SCAN+rVV10": -1.83, "optB88-vdW": -1.89, "RPBE": -1.19, "range": "0.76 eV, 44% of their mean size (0.12 eV without RPBE)", "signs": "agree"}, "mean_of_all_copies_eV": {"rev-vdW-DF2": -2.05, "r²SCAN+rVV10": -1.96, "optB88-vdW": -2.0, "RPBE": -1.47}, "in_rev-vdW-DF2": {"copies_by_their_bonds": {"C to 1 Ir": 8}, "bonds_to_the_slab_Å": {"C–Ir": "2.17"}, "to_the_nearest_other_copy_Å": "3.18", "mean_bader_charge_e": -0.22, "work_function_eV": 4.68, "largest_move_of_a_slab_atom_Å": 0.12, "the_last_copy's_wavenumbers_cm-1": "121 238 271 442 723 786 1204 1398 1414 2926 3001 3005", "structure_Å": "C 2.18 7.66 1.98; C 4.75 2.16 1.98; C -2.19 7.07 1.99; C 5.65 5.21 1.98; C 2.18 0.30 1.98; C 1.28 4.62 1.98; C 4.75 9.53 1.98; C 9.12 2.76 1.98"}}, {"copies": 9, "per_nm²": 8.8, "each_further_copy_eV": {"rev-vdW-DF2": -0.96, "r²SCAN+rVV10": -1.02, "optB88-vdW": -0.81, "RPBE": -0.03, "range": "0.99 eV, 140% of their mean size (0.21 eV without RPBE)", "signs": "too near zero to tell"}, "mean_of_all_copies_eV": {"rev-vdW-DF2": -1.93, "r²SCAN+rVV10": -1.85, "optB88-vdW": -1.87, "RPBE": -1.31}, "in_rev-vdW-DF2": {"copies_by_their_bonds": {"C to 1 Ir": 7, "C to 1 Al and 1 Ir": 2}, "bonds_to_the_slab_Å": {"C–Al": "2.47 to 2.48", "C–Ir": "2.15 to 2.22"}, "to_the_nearest_other_copy_Å": "2.71 to 3.15", "mean_bader_charge_e": -0.25, "work_function_eV": 4.48, "largest_move_of_a_slab_atom_Å": 0.25, "the_last_copy_is_bonded": "C to 1 Ir", "the_last_copy's_wavenumbers_cm-1": "141 236 310 459 743 763 1190 1414 1429 2955 3020 3098", "structure_Å": "C 9.30 2.58 2.03; C 5.58 5.09 1.97; C 2.36 0.30 2.01; C 5.06 1.99 1.86; C 7.67 7.44 2.01; C 4.78 9.51 1.94; C -0.20 5.75 1.72; C 1.85 3.98 1.78; C 2.55 7.40 2.04"}}, {"copies": 10, "per_nm²": 9.8, "each_further_copy_eV": {"rev-vdW-DF2": -1.02, "r²SCAN+rVV10": -1.07, "optB88-vdW": -0.9, "RPBE": -0.05, "range": "1.02 eV, 134% of their mean size (0.17 eV without RPBE)", "signs": "agree"}, "mean_of_all_copies_eV": {"rev-vdW-DF2": -1.84, "r²SCAN+rVV10": -1.77, "optB88-vdW": -1.77, "RPBE": -1.18}, "in_rev-vdW-DF2": {"copies_by_their_bonds": {"C to 1 Ir": 6, "C to 1 Al and 1 Ir; H to 1 Al": 2, "C to 1 Al and 1 Ir": 2}, "bonds_to_the_slab_Å": {"C–Al": "2.32 to 2.41", "C–Ir": "2.16 to 2.22", "H–Al": "1.96"}, "to_the_nearest_other_copy_Å": "2.67 to 3.06", "mean_bader_charge_e": -0.28, "work_function_eV": 4.3, "largest_move_of_a_slab_atom_Å": 0.25, "the_last_copy_is_bonded": "C to 1 Al and 1 Ir; H to 1 Al", "the_last_copy's_wavenumbers_cm-1": "290 319 364 429 763 868 1313 1366 1470 2788 3049 3115", "structure_Å": "C -0.18 8.67 1.77; C 0.75 4.86 2.03; C 4.89 9.56 1.90; C 6.44 4.74 1.97; C 8.99 2.71 1.90; C 2.72 7.41 2.03; C -2.97 7.53 1.97; C 1.73 1.02 1.77; C 5.21 1.44 1.77; C 3.65 3.60 1.77"}}, {"copies": 11, "per_nm²": 10.8, "each_further_copy_eV": {"rev-vdW-DF2": -0.13, "r²SCAN+rVV10": -0.15, "optB88-vdW": 0.05, "RPBE": 0.87, "range": "1.02 eV, 340% of their mean size (0.20 eV without RPBE)", "signs": "differ"}, "mean_of_all_copies_eV": {"rev-vdW-DF2": -1.69, "r²SCAN+rVV10": -1.63, "optB88-vdW": -1.61, "RPBE": -1.0}, "in_rev-vdW-DF2": {"copies_by_their_bonds": {"C to 1 Ir": 5, "C to 1 Al and 1 Ir; H to 1 Al": 4, "C to 1 Al and 1 Ir": 1, "C to 2 Al and 1 Ir": 1}, "bonds_to_the_slab_Å": {"C–Al": "2.36 to 2.54", "C–Ir": "2.15 to 2.19", "H–Al": "1.97 to 1.99"}, "to_the_nearest_other_copy_Å": "2.59 to 3.11", "mean_bader_charge_e": -0.3, "work_function_eV": 4.19, "largest_move_of_a_slab_atom_Å": 0.22, "the_last_copy_is_bonded": "C to 1 Al and 1 Ir; H to 1 Al", "the_last_copy's_wavenumbers_cm-1": "309 352 430 485 759 890 1312 1371 1475 2865 2967 3093", "structure_Å": "C 2.54 0.07 1.98; C 6.11 4.85 2.00; C -0.58 2.26 2.03; C 3.74 6.79 1.72; C 1.45 8.10 1.65; C 6.98 8.34 1.73; C 7.69 0.01 2.00; C -1.79 6.32 1.73; C 0.88 5.06 1.99; C 5.55 2.02 1.72; C 3.14 2.94 1.70"}}, {"copies": 12, "per_nm²": 11.7, "each_further_copy_eV": {"rev-vdW-DF2": -0.07, "r²SCAN+rVV10": -0.06, "optB88-vdW": 0.11, "RPBE": 0.92, "range": "0.99 eV, 341% of their mean size (0.18 eV without RPBE)", "signs": "differ"}, "mean_of_all_copies_eV": {"rev-vdW-DF2": -1.55, "r²SCAN+rVV10": -1.5, "optB88-vdW": -1.46, "RPBE": -0.84}, "in_rev-vdW-DF2": {"copies_by_their_bonds": {"C to 1 Al and 1 Ir; H to 1 Al": 4, "C to 1 Al and 1 Ir": 4, "C to 1 Ir": 4}, "bonds_to_the_slab_Å": {"C–Al": "2.37 to 2.48", "C–Ir": "2.16 to 2.17", "H–Al": "1.96 to 1.97"}, "to_the_nearest_other_copy_Å": "2.47 to 2.93", "mean_bader_charge_e": -0.3, "work_function_eV": 4.09, "largest_move_of_a_slab_atom_Å": 0.24, "the_last_copy_is_bonded": "C to 1 Ir", "the_last_copy's_wavenumbers_cm-1": "364 381 427 464 723 785 1212 1444 1469 2993 3048 3068", "structure_Å": "C 1.77 8.34 1.67; C 6.98 8.34 1.67; C 0.26 1.96 1.77; C 3.20 2.95 1.77; C -1.77 6.39 1.67; C 5.47 1.96 1.77; C 0.83 5.08 2.00; C 4.37 9.65 2.00; C 3.44 6.39 1.67; C 6.04 5.08 2.00; C 8.41 2.95 1.77; C -0.83 9.65 2.00"}}, {"copies": 14, "per_nm²": 13.7, "mean_of_all_copies_eV": {"rev-vdW-DF2": -0.99, "r²SCAN+rVV10": -0.89, "optB88-vdW": -0.92, "RPBE": -0.27}, "in_rev-vdW-DF2": {"copies_by_their_bonds": {"C to 1 Ir": 4, "C to 1 Al and 1 Ir": 3, "C to 2 Al and 1 Ir; H to 1 Al": 3, "C to 1 Al": 2, "C to 2 Al and 1 Ir; H to 1 Al (×2)": 1, "C to 2 Al and 1 Ir": 1}, "bonds_to_the_slab_Å": {"C–Al": "2.19 to 2.52", "C–Ir": "2.11 to 2.19", "H–Al": "1.90 to 1.98"}, "to_the_nearest_other_copy_Å": "2.33 to 3.00", "mean_bader_charge_e": -0.39, "work_function_eV": 4.34, "largest_move_of_a_slab_atom_Å": 1.12, "the_last_copy_is_bonded": "C to 1 Al and 1 Ir", "the_last_copy's_wavenumbers_cm-1": "335 397 495 525 768 813 1233 1452 1505 2999 3063 3139", "structure_Å": "C -1.47 6.93 1.75; C -0.30 1.17 1.58; C 4.15 9.42 2.00; C 3.70 6.49 1.47; C 6.26 4.83 2.00; C 2.49 0.08 1.97; C -1.34 3.75 1.58; C 1.30 2.77 3.26; C 7.42 2.16 3.28; C 1.56 8.25 1.49; C 3.64 3.37 1.89; C 5.09 1.55 1.70; C 1.08 5.36 2.01; C 6.70 7.82 1.78"}}], "denser_layers": "The search stopped once further copies bound over 3.5 eV more weakly than a lone one on PET-MAD. Beyond 12 in the cell further copies are unbound against CH3(g) in every method, so those rows are forced packings. A real layer may saturate well before that, or take up more by rebuilding the face further.", "lower_structures": ["In rev-vdW-DF2, with 14 in the cell, a start in which a copy rose out of contact with the slab ended 4.12 eV a cell lower, so that layer is at best metastable."], "whether_the_methods_agree_on_further_copies": {"margin_eV": 0.05, "on_each_member's_sign": {"agree": 5, "disagree": 2, "too_close_to_tell": 2}, "on_each_pair's_order": {"agree": 29, "disagree": 1, "too_close_to_tell": 6}}, "doubts": ["Some of these results are doubtful; see the notes after them."], "notes_on_the_results": {"doubts": ["With 14 in the cell, atoms of the slab move by up to 1.1 Å, which the listed structures don't show. So those energies include a lifting of atoms or a rebuilding of the face, which wasn't searched for itself. They can lie several eV a cell above the lowest, so no further copy's energy is listed between such a row and the next."]}, "run_times": ["a search for a fragment's layers with the learned potential PET-MAD (120 atoms): 3,620 s on 16 vCPUs (AMD EPYC).", "anneals by molecular dynamics, and relaxations with a learned potential, and not DFT, 10 runs (68 to 120 atoms): 93 to 142 s each on one shared H100.", "relaxations with a learned potential, and not DFT, 10 runs (68 to 120 atoms): 1 to 4 s each on one shared H100.", "rev-vdW-DF2 relaxation of a slab in our DFT code, 40 runs (64 to 120 atoms): 18 to 282 s each on 16 vCPUs (AMD EPYC, Intel Xeon).", "rev-vdW-DF2 single point on a slab in our DFT code, with a search for lower electronic states, 12 runs (64 to 120 atoms): 18 to 289 s each on 16 vCPUs (AMD EPYC).", "r²SCAN+rVV10 single point on a slab in our DFT code, with a search for lower electronic states, 11 runs (64 to 120 atoms): 67 to 260 s each on 16 vCPUs (AMD EPYC, Intel Xeon).", "optB88-vdW single point on a slab in our DFT code, with a search for lower electronic states, 11 runs (64 to 120 atoms): 24 to 59 s each on 16 vCPUs (AMD EPYC).", "RPBE single point on a slab in our DFT code, with a search for lower electronic states, 11 runs (64 to 120 atoms): 18 to 42 s each on 16 vCPUs (AMD EPYC).", "rev-vdW-DF2 force constants of an adsorbate by finite differences in our DFT code, 10 runs (68 to 120 atoms): 239 to 379 s each on 16 vCPUs (AMD EPYC)."]}